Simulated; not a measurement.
{"formula": "K2LiAlP2", "space_group": "Ibam", "property": "point defect", "of": {"defect": "Mg on Al's site"}, "method": {"name": "r²SCAN supercell at one k-point, searched from several starting structures in PBEsol, corrected for its size, and set against HSE06's band edges", "program": "VASP 6.6.1, with our DFT code for the band edges and the permittivity, and pydefect 0.10.1 for the correction", "known_error": "Twenty-four acceptors' levels were 0.26 eV from measured ones on average, and mostly too deep, and localised holes were up to 0.8 eV too deep; formation energies were 0.5 eV off for Schottky and Frenkel pairs, nearly all in halides, and a like calculation of neutral oxygen vacancies was 0.8 eV off."}, "notes": ["Charges from +1 to −1 were calculated, in a supercell of 60 atoms whose images lie 12.1 Å apart. There, at one mean-value k-point, away from Γ, VASP relaxed eight defect structures with PBEsol, and then, with r²SCAN, the best at each charge that the defect held. A relaxation stops, often at its first step in the second functional, once it is predicted to gain under 4 meV more in the first or 8 meV in the second, and that gain is counted. One that runs out of steps may have up to 50 meV left. The size correction (after Kumagai and Oba) uses a static permittivity of 8.3 to 11.1 by axis.", "The remaining notes are on the crystal's structure and ground state.", "The gap in r²SCAN is typically 20 to 30% too narrow, by our tests."], "caution": "Some of these results are doubtful; see the notes after them.", "values": {"host_band_gap_eV": 2.64, "stable_charges": [0, -1], "further_charges_may_be_stable": true, "transition_levels": [{"charges": "0/-1", "above_valence_band_eV": 0.01, "below_conduction_band_eV": 2.64}], "formation_energy_with_fermi_level_at_valence_band_top_eV": {"0": 1.15, "-1": 1.16}, "formation_energy_with_fermi_level_in_mid_gap_eV": -0.17, "growth_for_these_energies": {"favours_the_defect": "most", "chemical_potentials_from_elements_at_0_K_eV": {"Mg": -1.28, "Al": -1.69}, "in_equilibrium_with": ["solid Li₃P from the Materials Project", "solid K₅P₄ (structure by analogy)", "solid KLi₂P (structure by analogy)", "solid KMgP from the Materials Project"]}, "unpaired_electrons": {"0": 1, "-1": 0}}, "structure": {"cell": {"a": 6.145, "b": 14.741, "c": 6.092}, "sites": [["K", "8j", 0.2265, 0.1741, 0], ["Li", "4a", 0, 0, 0.25], ["Al", "4b", 0.5, 0, 0.25], ["P", "8j", 0.2207, 0.4114, 0]], "relaxed_in": "r²SCAN", "starting_structure": "a calculated one from the Materials Project"}, "ground_state": {"method": "r²SCAN", "program": "our DFT code", "energy_above_hull_meV_per_atom": 0, "magnetic_order": "none"}, "notes_on_the_results": {"notes": ["Aligned by the mean electrostatic potential, HSE06's valence-band top lies 0.31 eV below r²SCAN's, and its conduction-band bottom 0.05 eV above r²SCAN's, whose gap is 2.28 eV with the supercell's settings. Unless it is said below, a deep level stays put while those edges move, so its depth changes by that edge's shift.", "At the level (0/−1) the hole is localised on a single P (one with 1 Al, 5 K, 2 Li and 1 Mg neighbours), though it is at the point of spreading. Its energy is taken from the orbital that it empties, in the distorted cell with that orbital filled, since r²SCAN would spread it out, and moves with the valence-band top from r²SCAN to HSE06. In our tests holes that spread this far over their neighbours came out 0.2 to 0.3 eV too deep in a cell of the usual size. So this acceptor may really be shallow. It isn't known whether the defect can turn positive, since no starting structure put a second hole into the first one's distortion.", "At a charge of −1, it has 4 P at 2.56 Å, 2 Al at 3.03 Å and 2 Li at 3.05 Å, where Al had 4 P at 2.42 Å, 2 Al at 3.05 Å and 2 Li at 3.07 Å. At a charge of 0 the defect has the localised hole. 47% of its orbital is on one P, with 13% in all on two more P nearby. The first P's bond to Al, of 2.42 Å, lengthens by 0.17 Å, its 2 bonds to Li, of 2.55 to 2.67 Å, lengthen by between 0.19 and 0.23 Å, its bond to Mg, of 2.56 Å, lengthens by 0.18 Å, and its 5 bonds to K, of 3.22 to 3.42 Å, lengthen by between 0.19 and 0.22 Å.", "These further numbers aren't settled. The distortion that traps the hole costs 1.00 eV, so that its light would peak at 1.64 eV.", "With the Fermi level less than 1.49 eV below the conduction-band bottom its energy is below zero, so it would form until it had pushed the Fermi level back.", "Only the nearest neighbours are listed, so longer bonds may be left out. HSE06 often makes so wide a gap too narrow, by a few tenths of an eV or, in the widest, by over 2 eV, so levels may lie further from one edge or both than is given, and one just inside the true gap may be missed. The edges' error also passes into the formation energies of charged states, and of those with a shallow or localised carrier."]}, "run_times": {"this_property": ["Our DFT code, r²SCAN single point (12 atoms, 32 k-points): 4 s on 4 vCPUs (AMD EPYC).", "Our DFT code, HSE06 single point with band energies (12 atoms, 32 k-points, bands at 8 k-points): 2.7 min on 16 vCPUs (Intel Xeon).", "Our DFT code, r²SCAN single point with band energies (12 atoms, 64 k-points, bands at 4 k-points): 10 s on 4 vCPUs (Intel Xeon).", "Our DFT code, r²SCAN DFPT Γ-point phonons, permittivity and Born charges with their ground state (12 atoms, 64 k-points, further k-points of its own for the field's response): 33 s on 4 vCPUs (AMD EPYC).", "pydefect, finite-size charge corrections, 10 runs: 2 to 3 s each on 4 vCPUs (AMD EPYC), summing to 25 s.", "Its runs, timed or not, include those on the perfect crystal, and any on an element, but not those behind its hull of competing phases."]}}